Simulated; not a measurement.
{"formula": "Na2PuCuSb2", "space_group": "Pmc2_1", "property": "relaxed structure and formation energy", "method": {"name": "r²SCAN+rVV10", "program": "dft", "known_error": "On compounds of Pa to Cm in our tests, with or without rVV10, it missed over 50 measured formation enthalpies by 0.07 to 0.08 eV per atom and 147 volumes by 2.2% on average."}, "notes": ["A learned potential took the relaxation's first steps, and DFT finished it. No distortion of lower symmetry was looked for, except any that an order of spins or orbitals brings, so the crystal may be unstable against one.", "The values with spin–orbit coupling rest on a further run, with no atom moved and the spins started along c. All the others leave it out. With Pa to Cm we haven't tested the coupling's effect on the formation energy against measurement, and it can differ much between functionals and between programs.", "The hull is built from a list of measured and predicted phases of these elements, in the same method. Most of those were relaxed by a learned potential and then loosely by DFT, which in a few left the potential's cell as it was.", "In our tests the cohesive energies of 22 transition metals missed by 0.4 eV per atom on average, and a compound carries its elements' errors in proportion.", "In our tests the cohesive energies of Th to Cm missed by up to 1 eV per atom.", "The density takes Pu's mass number as 244.", "A label such as Na1 counts that element's sites, in the structure's order.", "Our list of phases has no other structure of this formula, so none was compared.", "A partly filled 5f shell has several states in r²SCAN, and a calculation can end in one that is up to 0.1 eV per atom above the lowest, with another gap and another ranking of the magnetic orders.", "The moments on plutonium are the spins alone, without the orbital moment, which opposes the spin and is usually as large or larger. The real moments on plutonium, and their order, may be quite different, or they may vanish. With five 5f electrons plutonium's real moment is about 1 μB at most, and with six it is zero, so a larger spin here doesn't mean a larger real moment.", "Plutonium has no stable isotope, so this crystal is radioactive.", "r²SCAN+rVV10 can give a metal moments that are too large, or that the real one lacks, and can choose the wrong order."], "caution": "Some of these results are doubtful; see the notes after them.", "structure": {"cell": {"a": 4.586, "b": 8.668, "c": 7.525}, "sites": [["Na", "2a", 0, 0.147, 0], ["Na", "2b", 0.5, 0.0805, 0.3282], ["Pu", "2a", 0, 0.467, 0.3328], ["Cu", "2b", 0.5, 0.3309, 0.6906], ["Sb", "2a", 0, 0.1914, 0.6006], ["Sb", "2b", 0.5, 0.3756, 0.0588]], "relaxed_in": "r²SCAN+rVV10", "before_relaxation": {"source": "a calculated one from the Alexandria database", "space_group": "Pmc2_1", "cell": {"a": 4.64, "b": 8.773, "c": 7.53}, "sites": [["Na", "2a", 0, 0.147, 0], ["Na", "2b", 0.5, 0.0865, 0.3258], ["Pu", "2a", 0, 0.4706, 0.3267], ["Cu", "2b", 0.5, 0.3264, 0.6889], ["Sb", "2a", 0, 0.1948, 0.5952], ["Sb", "2b", 0.5, 0.3802, 0.0561]]}}, "values": {"formation_energy_eV_per_atom": -0.571, "energy_above_hull_meV_per_atom": 56, "cohesive_energy_eV_per_atom": 3.19, "band_gap_eV": 0.0, "states_at_fermi_level_per_eV_per_atom": 0.16, "unenhanced_sommerfeld_coefficient_mJ_per_K2_per_mol_of_atoms": 0.37, "density_g_per_cm3": 6.63, "volume_Å3_per_atom": 24.93, "magnetic_order": "antiferromagnetic", "kind_of_order_is_decided_in_this_method": true, "net_moment_μB_per_formula_unit": 0.0, "formation_energy_with_spin_orbit_eV_per_atom": -0.566, "band_gap_with_spin_orbit_eV": 0.0, "states_at_fermi_level_with_spin_orbit_per_eV_per_atom": 0.14, "dimensions_of_bonding": 3, "is_polar": true, "nearest_neighbours_Å": {"Cu–Sb": 2.68, "Na–Sb": 3.03, "Pu–Cu": 3.08}, "neighbours": {"Na1": "4 Sb (2 at 3.03 and 2 at 3.06 Å), 4 Na (2 at 3.29 and 2 at 3.42 Å), 2 Pu at 3.57 and 3.74 Å and 2 Cu at 3.64 Å", "Na2": "5 Sb (2 at 3.22, 1 at 3.26 and 2 at 3.71 Å), 6 Na (2 at 3.29, 2 at 3.42 and 2 at 4.01 Å) and 2 Cu at 3.49 and 3.71 Å [1 more Sb at 4.32 Å]", "Pu": "2 Cu at 3.08 Å, 6 Sb at 3.13 to 3.44 Å and 2 Na at 3.57 and 3.74 Å [2 more Cu at 3.73 Å]", "Cu": "4 Sb (2 at 2.68, 1 at 2.73 and 1 at 2.80 Å), 2 Pu at 3.08 Å and 4 Na (1 at 3.49, 2 at 3.64 and 1 at 3.71 Å)", "Sb1": "2 Cu at 2.68 Å (118° apart), 6 Na (2 at 3.03, 2 at 3.22 and 2 at 3.71 Å) and 2 Pu at 3.13 and 3.44 Å", "Sb2": "2 Cu at 2.73 and 2.80 Å, 3 Na (2 at 3.06 and 1 at 3.26 Å) and 4 Pu (2 at 3.16 and 2 at 3.18 Å)"}, "shortest_distances_of_other_pairs_Å": {"Pu–Pu": 3.81}, "lowest_mixture_of_other_formulas": [{"formula": "Pu3Cu3Sb4", "space_group": "I-43d", "share_of_atoms": 0.556, "formation_energy_eV_per_atom": -0.679, "structure_is_by_analogy": true}, {"formula": "Na3Sb", "space_group": "P6_3/mmc", "share_of_atoms": 0.444, "formation_energy_eV_per_atom": -0.56, "structure_is_from": "the Materials Project"}], "energy_above_that_mixture_meV_per_atom": 56}, "notes_on_the_results": {"notes": ["The states at the Fermi level are averaged over about 0.1 eV. Its bands overlap so little that this average may be what gives it most of them, so they and the Sommerfeld coefficient are only rough.", "The formation energy is relative to bcc Na, distorted δ-Pu (not its usual form, antiferromagnetic in r²SCAN+rVV10, unlike the real metal), fcc Cu and rhombohedral Sb.", "Any gap is under 0.05 eV, as the valence and conduction bands touch or nearly do. They are at most 0.02 eV apart. DFT can miss strong correlation in the 5f bands of plutonium, so the real states at the Fermi level may be quite different.", "With spin–orbit coupling it has no gap, as the valence and conduction bands overlap by at least 0.02 eV.", "Its bands, in r²SCAN+rVV10, touch or overlap only slightly, and that functional can close a real gap."]}, "run_times": {"relaxation_and_ground_state": ["The learned potential PET-OMat, first guess at the structure, which DFT may not use (12 atoms): 11 s on 4 vCPUs (AMD EPYC).", "r²SCAN+rVV10 single point (12 atoms, 45 k-points, spin-polarised): 4.8 min on 4 vCPUs (Intel Xeon).", "r²SCAN+rVV10 single point, 20 runs (spin-polarised): from 57 s (12 atoms, 168 k-points, light settings) to 12 min (48 atoms, 48 k-points, light settings) on 16 vCPUs, summing to 76 min.", "r²SCAN+rVV10 relaxation (12 atoms, 144 k-points, spin-polarised, 7 steps): 14 min on 16 vCPUs (Intel Xeon).", "r²SCAN+rVV10 single point with band energies, 2 runs (24 atoms, 160 k-points, spin-polarised): 5.7 min (bands at 16 k-points) and 11 min (bands at 76 k-points) on 16 vCPUs (Intel Xeon).", "r²SCAN+rVV10 single point with density of states (24 atoms, 30 k-points, 240-point k-mesh for the density of states, spin-polarised): 2.6 min on 16 vCPUs (Intel Xeon).", "r²SCAN+rVV10+SOC single point with density of states (24 atoms, 30 k-points, 240-point k-mesh for the density of states): 49 min on 32 vCPUs (Intel Xeon).", "r²SCAN+rVV10+SOC single point with band energies (24 atoms, 30 k-points, bands at 15 k-points): 34 min on 32 vCPUs (Intel Xeon).", "Together these used 73 vCPU-hours."]}}